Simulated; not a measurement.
{"fragment": "AlCl", "formula": "AlCl", "face": "Mo(110)", "about": "Part of a network of reactions for the thermal atomic layer deposition of Mo on itself. The slab was cut from the crystal at rev-vdW-DF2's lattice (a = 3.149 Å), and is 6.7 Å thick, with its lowest 50% of atoms held. In rev-vdW-DF2's tests of this slab with Cl, CO and an adatom, a finer k-mesh than the energies' moved an energy of adsorption by up to 0.03 eV (1.5%), a wider cell (where the site was the same) by 0.02 eV (0.8%), and more held layers by 0.02 eV (0.9%), where the percentages are of those energies' mean size. ", "method": "Plane-wave PAW DFT. rev-vdW-DF2 made the structures and vibrations, from starts that learned potentials proposed, and r²SCAN+rVV10, optB88-vdW and RPBE are single points on those structures. optB88-vdW is close kin to rev-vdW-DF2, so their agreement shows little, and RPBE has no dispersion, so it binds large fragments too weakly. A star marks what is adsorbed. Each fragment is alone in its cell on a clean face, where a film that grows is crowded and rough. Energies are electronic, with no zero-point energy unless they say so. The slab is Mo64, with its lowest 32 atoms held, in a cell of 1.12 nm² by 25 Å, with a dipole correction. Its k-mesh is 2×2 shifted for structures and 3×3 for energies, which are extrapolated from a Gaussian smearing of 0.2 eV. Each energy had a search for lower electronic states. rev-vdW-DF2's also tested for a magnet, and the other methods have spin only where it found one. Free molecules and solids were relaxed in rev-vdW-DF2 too, in cells and meshes of their own, and each method has one cutoff for them and the slab. Atoms count as bonded within 1.22 times the sum of their covalent radii plus 0.1 Å, and hollows of different stacking aren't told apart. Wavenumbers are with the slab held still, so by the reduced mass the stretch of a bond to one of its atoms is too low, by up to about half where that atom is much the lighter.", "search": "The learned potential PET-MAD relaxed 40 starts, which were made by docking it at random sites. It then tried 16 changes to the lowest. Another learned potential relaxed 48 more starts. DFT relaxed 4 of the proposed structures.", "known_errors": ["Against 9 binding energies of H, O and small molecules on Ru, Rh and Ir, derived from measurements, the mean absolute error was 0.33 eV (29% of the mean size) in rev-vdW-DF2, 0.49 (43%) in r²SCAN+rVV10, 0.33 (29%) in optB88-vdW and 0.29 (25%) in RPBE. In rev-vdW-DF2, all of them were too strong. RPBE's error is mostly that of NH₃ and two alkanes, which it binds too weakly or not at all. In rev-vdW-DF2, 7 differences between them of over 0.2 eV (0.61 on average) were 25% off, and 100% had the right sign. So rev-vdW-DF2 missed our pass mark (0.2 eV and 25%, with differences under 50% off and 85% right in sign). Trends between faces are barely tested. No measured case had a halogen, a precursor or a large ligand, or was on Mo or a compound.", "In all 26 whole reactions that were checked against tabulated enthalpies (of metal halides, carbonyls and RuO₄), all four methods put the way from the gaseous precursor to the film too far uphill, by a mean 1.6 to 1.9 eV a molecule (47% to 57% of the mean size). Their spread doesn't show this error, and how it's shared among the steps is unknown.", "A random 75 early fragments were searched again, about three times as hard and from another seed. In rev-vdW-DF2 that found a state over 0.1 eV lower (3% of a mean formation energy) in 6 of them, by at most 0.8 eV. The larger ones among them had had about 50 to 65 starts on PET-MAD, where later ones have 112."], "first_starts_that_became_something_else_on_PET-MAD": {"Al* + Cl*": 28}, "adsorption_energy_eV": {"reaction": "AlCl(g) → AlCl*", "rev-vdW-DF2": -2.71, "r²SCAN+rVV10": -3.19, "optB88-vdW": -2.66, "RPBE": -2.4, "range": "0.79 eV, 29% of their mean size (0.53 eV without RPBE)", "signs": "agree"}, "formation_energy_eV": {"reaction": "Al(solid) + HCl(g) → AlCl* + 0.5 H2(g)", "rev-vdW-DF2": -2.32, "r²SCAN+rVV10": -2.43, "optB88-vdW": -2.46, "RPBE": -2.06, "range": "0.40 eV, 17% of their mean size (0.14 eV without RPBE)", "signs": "agree"}, "desorption": {"about": "Whole, by detailed balance with an ideal gas, assuming that every collision sticks with no barrier, on 15 sites a nm². It may react sooner. The adsorbate's atoms vibrate harmonically on a rigid slab, with imaginary modes and those under 50 cm⁻¹ raised to that, which understates the entropy of what is loosely bound.", "°C": [200, 300, 400], "rev-vdW-DF2_zero_point_change_on_adsorbing_eV": 0.04, "free_energy_of_adsorption_at_10_Pa_eV": {"rev-vdW-DF2": [-1.55, -1.32, -1.09], "r²SCAN+rVV10": [-2.04, -1.81, -1.58], "optB88-vdW": [-1.5, -1.27, -1.05], "RPBE": [-1.24, -1.01, -0.78]}, "log10_rate_constant_per_s": {"rev-vdW-DF2": [-12.5, -7.7, -4.3], "r²SCAN+rVV10": [-17.7, -11.9, -7.9], "optB88-vdW": [-12.0, -7.2, -3.9], "RPBE": [-9.2, -4.9, -1.9], "range": [8.5, 7.0, 6.0], "range_without_RPBE": [5.7, 4.7, 4.0]}}, "in_rev-vdW-DF2": {"bonded": "Al to 4 Mo", "bonds_to_the_slab_Å": {"Al1–Mo(s)": [2.63, 2.63, 2.98, 2.98]}, "own_bonds_Å": {"Al1–Cl2": 2.11}, "bader_charge_e": 0.31, "bader_charges_e": {"Al1": 1.11, "Cl2": -0.81}, "work_function_eV": {"clean": 4.84, "with_it": 5.33}, "d_band_centre_of_the_bonded_atoms_when_clean_eV": -0.21, "largest_move_of_a_slab_atom_Å": 0.06, "wavenumbers_cm-1": "40 45 104 154 175 539", "poses_and_their_eV_above_it_on_the_structures_mesh": [["Al to 4 Mo", 0.0], ["Al to 4 Mo; Cl to 1 Mo", 0.26], ["Al to 4 Mo; Cl to 1 Mo", 0.32]], "structure_Å": "Al1 0.00 0.00 2.06; Cl2 0.00 0.00 4.17; Mo(s) -0.93 -1.32 -0.02; Mo(s) -1.80 1.27 0.06; Mo(s) 1.80 -1.27 0.06; Mo(s) 0.93 1.32 -0.02"}, "doubts": ["Some of these results are doubtful; see the notes after them."], "notes_on_the_results": {"doubts": ["In DFT 1 of its 4 starts didn't stay whole, and the lowest of those became Al* + Cl*, so this minimum may be a high and short-lived one, whose energy is no guide to how strongly the face binds it."]}, "run_times": ["a search for a fragment's poses with the learned potential PET-MAD (66 atoms): 70 s on 16 vCPUs (AMD EPYC).", "relaxations with a learned potential, and not DFT (66 atoms): 6 s on one shared H100.", "rev-vdW-DF2 relaxation of a slab, 5 runs (64 to 66 atoms): 29 to 212 s each on 16 vCPUs (AMD EPYC, Intel Xeon).", "rev-vdW-DF2 single point on a slab, with a search for lower electronic states, 3 runs (64 to 66 atoms): 20 to 281 s each on 16 vCPUs (AMD EPYC).", "r²SCAN+rVV10 single point on a slab, with a search for lower electronic states, 2 runs (64 to 66 atoms): 123 to 166 s each on 16 vCPUs (AMD EPYC).", "optB88-vdW single point on a slab, with a search for lower electronic states, 2 runs (64 to 66 atoms): 41 to 46 s each on 16 vCPUs (AMD EPYC).", "RPBE single point on a slab, with a search for lower electronic states, 2 runs (64 to 66 atoms): 45 to 168 s each on 16 vCPUs (AMD EPYC, Intel Xeon).", "rev-vdW-DF2 force constants of an adsorbate by finite differences in the DFT code (66 atoms): 190 s on 16 vCPUs (AMD EPYC)."]}